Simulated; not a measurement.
{"material": "P4/nmm PaAs₂(001) on P6₃/mmc Re(10-10)", "family": "joints between two conductors", "design": {"substrate": "Re", "film": "PaAs2", "fit": 1}, "method": "One abrupt interface between two stoichiometric slabs in vacuum, at 0 K, with the film strained to the substrate. Indices are on the axes of each space group's standard setting. Each crystal was relaxed beforehand in r²SCAN+rVV10 in VASP. The learned potential PET-MAD ranked its faces and endings, and with D3 chose the arrangement, and but for magnetic metals and some other magnets set the film's thinning and inner displacements and each slab's far face, which DFT holds as they are. r²SCAN+rVV10 in our DFT code (PAW, 480 eV, dipole correction) relaxed up to 6 Å on each side of the interface, and the same atoms of each slab alone, for up to three pairs of endings. The values are those of the pair with the highest work of separation less the cost of its two cuts, which is the potential's less what the bare slabs gain in DFT.", "check_against_measurements": {"summary": "The works were compared with published values for 30 pairs. The 6 pairs of solid elements, whose values rest on estimated surface energies, were 0.27 J/m² off (root mean square), but the 24 of a metal on a carbide, nitride or boride, mostly measured as liquid drops and then raised by 28% (the median by which the solid metals' calculated surface energies exceed their liquids' measured surface tensions), were 1.3 J/m² too high on average, and their differences hardly beat predicting none (1.15 against 1.26 J/m²). The work functions of 41 faces, nearly all of elements, were 0.31 eV off, and 0.11 eV too low on average. Works between other compounds, and the distance, are unchecked. About a fifth of the library was added after this comparison: most of its magnets, ordered alloys and semimetals, every crystal of over 24 atoms, and those with Pr, Nd or a noble gas.", "properties": {"work of separation": {"bar": "missed, with an error in a change of 1.18 J/m², against a bar of 0.45 and 1.44 for predicting no change", "least_change_taken_as_resolved": "1.45 J/m²"}, "contact potential": {"bar": "missed, with an error in a change of 0.41 eV, against a bar of 0.30 and 0.82 for predicting no change", "least_change_taken_as_resolved": "0.45 eV"}}}, "warnings": ["Nothing tests how far the two crystals would react in time, or whether this interface could be grown. Other faces, endings or oxygen contents can give very different values."], "substrate": {"formula": "Re", "space_group": "P6_3/mmc", "lattice_lengths_A": [2.751, 2.751, 4.448], "face": "(10-10)", "cells_in_the_ending": 1, "outer_planes_before_relaxing": "Re, Re at 0.8 Å, Re at 2.4 Å", "bare_work_function_eV": 4.84}, "film": {"formula": "PaAs2", "space_group": "P4/nmm", "lattice_lengths_A": [3.998, 3.998, 8.139], "face": "(001)", "cells_in_the_ending": 1, "outer_planes_before_relaxing": "As, Pa at 0.7 Å, As₂ at 2.9 Å", "on_the_relaxed_bare_face": "each element's outermost atom lies at a depth of 0.0 Å for As and 0.8 Å for Pa", "note": "The lattice lengths are the unstrained crystal's, and the bare levels the strained film's.", "bare_work_function_eV": 4.74}, "fit": "3 cells of PaAs₂(001) on 4 of Re(10-10), with [110] along [1-210], in 48.9 Å² and 76 atoms; the film is strained by +4.9% and −2.7% in the plane and −0.4% along its normal", "values": {"work_of_separation_J_per_m2": 3.33, "shortest_distance_across_A": 2.5, "contact_potential_eV": -0.09}, "standard_errors": {}, "definitions": {"work_of_separation_J_per_m2": "The energy to part the interface into two relaxed slabs, with the film still strained.", "shortest_distance_across_A": "The shortest distance between an atom of the substrate and one of the film.", "contact_potential_eV": "The film's work function less the substrate's, on the bare faces that join."}, "search": ["the learned potential PET-MAD, with D3's dispersion, relaxed 32 placings, and has a work of separation of 3.78 J/m² for this one", "Re ends, before relaxing and in one cell of its face, in Re, Re at 0.8 Å, Re at 2.4 Å", "PaAs₂ ends, before relaxing and in one cell of its face, in As, Pa at 0.7 Å, As₂ at 2.9 Å"], "other_endings": [], "bonding": "shortest distance across 2.50 Å (As–Re, the film's atom first); contacts within 1.17 times their covalent radii and 0.7 Å of both atoms' shortest: As–Re 22.5 per nm² at 2.50–2.96 Å, Pa–Re 10.2 per nm² at 3.06–3.12 Å", "structure": {"cell_A": [[-5.502, 0.0, 0.0], [-2.751, -8.896, 0.0], [0.0, 0.0, 40.32]], "symbols": "Re Re Re Re Re Re Re Re Re Re Re Re Re Re Re Re Re Re Re Re Re Re Re Re Re Re Re Re Re Re Re Re Re Re Re Re Re Re Re Re As Pa As As Pa As As Pa As As Pa As As Pa As As Pa As As Pa As As Pa As As Pa As As Pa As As Pa As As Pa As", "substrate_atoms": 40, "positions_from_the_learned_potential_A": [[-2.75, -1.12, 7.22], [-4.13, -3.34, 7.86], [-4.13, -1.12, 9.44], [-5.5, -3.34, 10.25], [-2.75, -1.11, 11.86], [-4.12, -3.35, 12.64], [-4.11, -1.11, 14.19], [-5.5, -3.37, 15.0], [-2.75, -1.11, 16.54], [-4.15, -3.24, 17.39], [-5.5, -1.12, 7.22], [-1.38, -3.34, 7.86], [-1.38, -1.12, 9.44], [-2.75, -3.34, 10.25], [-5.5, -1.11, 11.86], [-1.38, -3.35, 12.64], [-1.39, -1.11, 14.19], [-2.75, -3.36, 15.04], [-5.5, -1.11, 16.44], [-1.34, -3.24, 17.39], [-2.75, -5.56, 7.22], [-4.13, -7.79, 7.86], [-4.13, -5.56, 9.44], [-5.5, -7.79, 10.25], [-2.75, -5.56, 11.86], [-4.13, -7.77, 12.64], [-4.12, -5.56, 14.3], [-5.5, -7.75, 15.04], [-2.75, -5.54, 16.66], [-4.1, -7.88, 17.39], [-5.5, -5.56, 7.22], [-6.88, -7.79, 7.86], [-6.88, -5.56, 9.44], [-2.75, -7.79, 10.25], [-5.5, -5.56, 11.86], [-6.87, -7.77, 12.64], [-6.87, -5.56, 14.29], [-2.75, -7.75, 15.0], [-5.5, -5.58, 16.66], [-6.9, -7.88, 17.39], [-5.5, -4.08, 33.1], [-5.5, -1.12, 32.33], [-4.12, -2.6, 30.14], [-1.37, -2.61, 30.14], [-5.49, -4.09, 27.9], [-5.49, -1.12, 27.21], [-5.49, -4.08, 24.98], [-5.49, -1.12, 24.29], [-4.06, -2.49, 22.03], [-1.43, -2.49, 22.03], [-5.5, -3.98, 19.94], [-5.49, -1.12, 18.89], [-2.75, -7.04, 33.1], [-2.75, -4.08, 32.33], [-6.87, -5.57, 30.14], [-4.12, -5.58, 30.14], [-2.74, -7.05, 27.9], [-2.74, -4.08, 27.21], [-2.74, -7.05, 24.98], [-2.74, -4.08, 24.29], [-6.87, -5.58, 22.1], [-4.12, -5.57, 22.1], [-2.74, -7.15, 19.94], [-2.74, -4.38, 19.11], [-2.75, -1.11, 33.1], [-5.5, -7.05, 32.33], [-4.12, -8.53, 30.14], [-6.87, -8.54, 30.14], [-2.74, -1.12, 27.9], [-5.49, -7.05, 27.21], [-2.74, -1.11, 24.98], [-5.49, -7.05, 24.29], [-4.18, -8.67, 22.02], [-6.81, -8.66, 22.03], [-2.74, -1.13, 19.6], [-5.49, -6.74, 19.1]], "relaxed_positions_A": [[-2.75, -1.12, 7.22], [-4.13, -3.34, 7.86], [-4.13, -1.12, 9.44], [-5.5, -3.34, 10.25], [-2.75, -1.11, 11.86], [-4.13, -3.33, 12.65], [-4.1, -1.11, 14.21], [-5.51, -3.4, 15.02], [-2.75, -1.11, 16.57], [-4.15, -3.22, 17.38], [-5.5, -1.12, 7.22], [-1.38, -3.34, 7.86], [-1.38, -1.12, 9.44], [-2.75, -3.34, 10.25], [-5.5, -1.11, 11.86], [-1.38, -3.34, 12.65], [-1.4, -1.11, 14.21], [-2.76, -3.38, 15.06], [-5.5, -1.11, 16.43], [-1.35, -3.22, 17.39], [-2.75, -5.56, 7.22], [-4.13, -7.79, 7.86], [-4.13, -5.56, 9.44], [-5.5, -7.79, 10.25], [-2.75, -5.56, 11.86], [-4.13, -7.79, 12.65], [-4.13, -5.56, 14.29], [-5.5, -7.74, 15.05], [-2.75, -5.52, 16.67], [-4.1, -7.9, 17.38], [-5.5, -5.56, 7.22], [-6.88, -7.79, 7.86], [-6.88, -5.56, 9.44], [-2.75, -7.79, 10.25], [-5.5, -5.56, 11.86], [-6.88, -7.79, 12.65], [-6.88, -5.56, 14.3], [-2.75, -7.72, 15.02], [-5.5, -5.6, 16.67], [-6.9, -7.9, 17.38], [-5.5, -4.08, 33.16], [-5.5, -1.12, 32.39], [-4.13, -2.6, 30.2], [-1.37, -2.62, 30.2], [-5.49, -4.09, 27.96], [-5.49, -1.12, 27.27], [-5.49, -4.08, 25.03], [-5.5, -1.12, 24.35], [-4.08, -2.49, 22.09], [-1.41, -2.49, 22.09], [-5.5, -4.04, 20.01], [-5.5, -1.13, 18.93], [-2.75, -7.04, 33.16], [-2.75, -4.08, 32.39], [-6.88, -5.57, 30.2], [-4.13, -5.58, 30.2], [-2.74, -7.05, 27.96], [-2.74, -4.08, 27.27], [-2.74, -7.05, 25.03], [-2.75, -4.09, 24.35], [-6.88, -5.57, 22.18], [-4.12, -5.57, 22.18], [-2.75, -7.1, 20.01], [-2.75, -4.32, 19.16], [-2.75, -1.11, 33.16], [-5.5, -7.05, 32.39], [-4.13, -8.53, 30.2], [-6.88, -8.55, 30.2], [-2.74, -1.12, 27.96], [-5.49, -7.05, 27.27], [-2.74, -1.12, 25.03], [-5.5, -7.05, 24.35], [-4.17, -8.65, 22.09], [-6.83, -8.65, 22.09], [-2.75, -1.12, 19.69], [-5.5, -6.82, 19.17]], "largest_force_eV_per_A": 0.059}, "run_times": ["structure search with the learned potential PET-MAD and D3 (76 atoms): 81 s on 16 vCPUs (Intel Xeon).", "r²SCAN+rVV10 relaxation of a slab in our DFT code, 2 runs (36 to 76 atoms): 174 to 675 s each on 16 vCPUs (AMD EPYC, Intel Xeon).", "r²SCAN+rVV10 single point of a slab in our DFT code, 2 runs (36 to 76 atoms): 141 to 660 s each on 16 vCPUs (AMD EPYC).", "r²SCAN+rVV10 relaxation of a slab in our DFT code (40 atoms): 43 s on 16 vCPUs (AMD EPYC).", "r²SCAN+rVV10 single point of a slab in our DFT code (40 atoms): 31 s on 16 vCPUs (AMD EPYC)."]}